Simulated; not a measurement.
{"formula": "Cu2ZnSiTe3S", "space_group": "Cm", "property": "lattice thermal conductivity", "of": {"temperature_K": 300}, "method": {"name": "the phonons' Boltzmann equation with three-phonon, four-phonon and isotope scattering, and wave-like tunnelling between branches, on forces from r²SCAN", "program": "The DFT code, phono3py 4.13 and FourPhonon 1.3, with our own scripts for the force constants", "known_error": "In our test of r²SCAN near 300 K on 44 crystals that are bonded in three dimensions, it lay typically 13% above single crystals' measured values and 50% above polycrystals', and one in ten was off by a factor of 2."}, "notes": ["Te and S are ordered here on sites with like surroundings, over which a real sample may mix them at random. The conductivity is the ordered model's. Scattering by disorder is left out, so the disordered alloy's may be several times lower, above all where it mixes unlike masses.", "The conductivity is a mean over directions, for the perfect lattice as it is at 0 K, whether or not that survives to this temperature.", "The force constants were fitted to the forces in 178 randomly displaced supercells, with Born charges found by perturbation theory with r²SCAN.", "The strongest bonds set the cubic forces' share, which says little of a loosely held atom.", "The carriers' medians are weighted by the heat that each mode carries, and that of the free path needn't be the product of the other two. These medians follow whichever modes still carry the heat, so more scattering can raise them.", "Branches are counted from the lowest at each wavevector.", "The phonons' mesh has 1,458 wavevectors, and a listed mode's share of the heat is that of all its equivalent wavevectors together. The modes nearest Γ also stand for the longer waves that the mesh misses, so their shares, and those of the lowest frequencies, depend on the mesh.", "Tunnelling between branches is in the conductivity, and is left out of the shares of the heat and of the medians.", "The grains' walls are taken to scatter every phonon. The values by axis within one grain include tunnelling.", "An element's sites are numbered in the order in which the structure lists them.", "Wavevectors q are in the reciprocal axes of the conventional cell.", "The values leave out spin–orbit coupling.", "The remaining notes are on the crystal's structure and ground state.", "r²SCAN puts Cu's and Ag's filled d levels too high, so such a compound's gap is typically 0.6 to 1.1 eV too narrow, and can close."], "structure": {"cell": {"a": 8.15, "b": 8.236, "c": 7.008, "beta": 124.71}, "sites": [["Cu", "4b", 0, 0.2234, 0], ["Zn", "2a", 0.4683, 0, 0.4627], ["Si", "2a", 0.0046, 0, 0.4626], ["Te", "2a", 0.6222, 0, 0.2084], ["Te", "4b", 0.12, 0.2422, 0.7334], ["S", "2a", 0.1074, 0, 0.2331]], "relaxed_in": "r²SCAN", "starting_structure": "a calculated one from the Open Quantum Materials Database"}, "values": {"conductivity_W_per_m_K": 6.0, "conductivity_by_axis_W_per_m_K": {"a": 6.0, "b": 6.4, "c": 5.9}, "principal_conductivities_W_per_m_K": [5.5, 6.1, 6.4], "isotopically_pure_conductivity_W_per_m_K": 6.1, "conductivity_in_100_nm_grains_W_per_m_K": 2.8, "conductivity_by_axis_within_one_100_nm_grain_W_per_m_K": {"a": 3.1, "b": 3.0, "c": 2.7}, "frequency_below_which_heat_is_carried_in_100_nm_grains_cm-1": {"50%": 46, "90%": 85}, "percent_of_heat_by_the_lowest_three_branches_in_100_nm_grains": 76, "lattice_thermal_diffusivity_mm2_per_s": 3.8, "isochoric_heat_capacity_MJ_per_m3_K": 1.6, "heat_carriers": {"median_free_path_nm": 110, "median_speed_km_per_s": 2.2, "median_lifetime_ps": 45, "percent_of_heat_capacity_that_carries_half_the_heat": 0.63}, "frequency_below_which_heat_is_carried_cm-1": {"50%": 35, "90%": 64}, "percent_of_heat_by_frequency_cm-1": {"0 to 10": 2, "10 to 20": 17, "20 to 30": 21, "30 to 40": 19, "40 to 50": 21, "50 to 60": 9, "60 to 70": 3, "70 to 80": 3, "80 to 90": 2, "over 90": 4}, "percent_of_heat_by_branch": {"1": 35, "2": 28, "3": 26, "4": 2, "5": 2, "6": 2, "7 to 24": 6}, "modes_that_carry_the_most_heat": [{"branch": 3, "at": "q = (0, 1/9, 0)", "equivalent_wavevectors": 2, "frequency_cm-1": 20, "speed_km_per_s": 4.4, "lifetime_ps": 190, "percent_of_heat": 2.8}, {"branch": 3, "at": "q = (1/9, 1/9, −1/9)", "equivalent_wavevectors": 4, "frequency_cm-1": 31, "speed_km_per_s": 4.2, "lifetime_ps": 89, "percent_of_heat": 2.4}, {"branch": 3, "at": "q = (0, 1/9, 1/9)", "equivalent_wavevectors": 4, "frequency_cm-1": 35, "speed_km_per_s": 4.3, "lifetime_ps": 77, "percent_of_heat": 2.2}, {"branch": 3, "at": "q = (1/9, 1/9, 0)", "equivalent_wavevectors": 4, "frequency_cm-1": 30, "speed_km_per_s": 4.1, "lifetime_ps": 82, "percent_of_heat": 2.1}, {"branch": 1, "at": "q = (1/9, 1/9, −1/9)", "equivalent_wavevectors": 4, "frequency_cm-1": 15, "speed_km_per_s": 2.5, "lifetime_ps": 220, "percent_of_heat": 2.1}, {"branch": 3, "at": "q = (0, 0, 1/9)", "equivalent_wavevectors": 2, "frequency_cm-1": 26, "speed_km_per_s": 3.9, "lifetime_ps": 140, "percent_of_heat": 2.0}, {"branch": 1, "at": "q = (1/9, 0, 0)", "equivalent_wavevectors": 2, "frequency_cm-1": 11, "speed_km_per_s": 2.1, "lifetime_ps": 470, "percent_of_heat": 1.9}, {"branch": 1, "at": "q = (0, 1/9, 0)", "equivalent_wavevectors": 2, "frequency_cm-1": 8, "speed_km_per_s": 1.8, "lifetime_ps": 770, "percent_of_heat": 1.8}], "heat_capacity_weighted_anharmonic_linewidth_percent_of_frequency": 1.7, "cubic_forces_at_classical_thermal_displacements_percent_of_harmonic": 21, "four_phonon_percent_of_heat_carrying_phonons_scattering": 12, "tunnelling_percent_of_conductivity": 1}, "ground_state": {"method": "r²SCAN", "program": "dft", "energy_above_hull_meV_per_atom": 48, "magnetic_order": "none"}, "notes_on_the_results": {"notes": ["The direction of the lowest principal value lies 18° from the normal to a and b.", "The conductivity would be 15% higher without four-phonon scattering, and 1% lower in the relaxation-time approximation.", "Our own correction for the longest sound waves, which phono3py's mesh samples poorly, gives 13% of the conductivity.", "By the fitted force constants, the lowest optical mode at Γ is 61 cm⁻¹, moving the atoms mostly along a, with 44% of its kinetic energy on Te (25% on Te1 and 19% on Te2), 30% on Zn and 20% on Cu; and the lowest mode of the waves that double the cell, at q = (1, 0, 1/2), is 40 cm⁻¹, moving the atoms mostly along a, with 60% of its kinetic energy on Te (60% on Te2) and 40% on Cu. A mode can be low because its atoms are heavy, so these shares needn't show which atom is held most loosely.", "A separate calculation of its harmonic spectrum, by frozen waves, found no imaginary mode at its own wavevectors."]}, "run_times": {"this_property": ["Drawing of randomly displaced supercells: 1 s on 4 vCPUs (Intel Xeon).", "r²SCAN single point, 98 runs: from 8 s (32 atoms, 12 k-points) to 22 s (40 atoms, 16 k-points) on 16 vCPUs (AMD EPYC), summing to 22 min.", "r²SCAN single point, 84 runs: from 19 s (24 atoms, 9 k-points) to 43 s (40 atoms, 6 k-points) on 4 vCPUs (AMD EPYC), summing to 40 min.", "r²SCAN DFPT permittivity and Born charges with their ground state (8 atoms, 200 k-points, further k-points of its own for the field's response): 98 s on 16 vCPUs (AMD EPYC).", "phono3py and FourPhonon, phonon Boltzmann transport with three-phonon scattering and randomly sampled four-phonon processes, after a fit of force constants to given forces (8 atoms, 1,458 three-phonon q-points): 6.1 min on 16 vCPUs (AMD EPYC).", "Together these used 11 vCPU-hours."]}}